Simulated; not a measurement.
{"property": "adsorption energy", "adsorbate": "In(EtCp)", "adsorbate_name": "(ethylcyclopentadienyl)indium", "adsorbate_formula": "C7H9In", "surface": "α-cristobalite SiO₂(101) with 4.9 single silanols per nm²", "series": ["Adsorption of compounds of In on α-cristobalite SiO₂(101) with 4.9 single silanols per nm², changing the ligands", "Adsorption of In(EtCp) on the metals, nitrides and oxides that meet in selective deposition, changing the surface"], "definition": "The energy of the slab with one adsorbate, less those of the relaxed clean slab and the free adsorbate, so that a negative one means binding. It has no zero-point, thermal or spin–orbit term.", "method": "Plane-wave PAW DFT, with a dipole correction and Gaussian smearing of 0.01 eV, extrapolated to none. r²SCAN+rVV10 relaxed the slabs at a cutoff of 570 eV with the Γ point. rev-vdW-DF2, RPBE-D3, HSE06-D3 and ωB97M-V are self-consistent single points on those structures, at 510 eV (570 for ωB97M-V). D3 is the dftd3 library's, with zero damping for RPBE and Becke–Johnson damping for HSE06. The free adsorbate is in a box, at Γ, relaxed from a conformer that the learned potential OrbMol chose. The DFT code's cutoffs are the middle of a smooth edge, and its single points have its search for lower electronic states. The slab's runs have no spin, and that with the adsorbate was tested for a magnetic state.", "slab": "The slab was cut from the bulk crystal, with two sheets of tetrahedra. Its lowest layers are held at the bulk's places, and their cut bonds are capped with H. Its top was annealed with the learned potential PET-MAD-S 1.6, and r²SCAN+rVV10 then chose among several forms. Its cell has 64 O, 32 Si and 16 H, and one adsorbate on one side, which is 0.61 per nm².", "search": "The learned potential PET-MAD with D3 and another learned potential proposed poses from 240 starts and 48 further moves. DFT took a few steps in 14 trials, and went on to relax 4. The search was for the whole molecule, and didn't look for its reactions, whose products may lie much lower. A further search with PET-MAD, from 80 more starts, let the molecule's ligands slip on its metal, and DFT's trials include its best whole poses. Starts were put in contact, so a barrier may lie between the gas and a structure here.", "known_errors": "Against 14 measured energies of small molecules on hydroxylated silica, r²SCAN+rVV10 failed our check. It missed them by 0.51 eV on average (95% of their mean), mostly binding too strongly, and changes between like cases by 0.30 eV (326%). The other methods' errors in the energies were 83% in rev-vdW-DF2, 78% in RPBE-D3, 101% in HSE06-D3 and 93% in ωB97M-V. All but one of those cases set a powder against the best site of a small patch of glass, which has deep hollows and strained Si. They leave out additions across a Si–O bond, by a rule made after the first results. On quartz, the one crystal, r²SCAN+rVV10's error was 5%. None of those adsorbates had In. In 76 adsorptions of molecules on silicon and, less often, its oxide and nitride, mostly weak ones, the mean differences from our values corrected to CCSD(T) were 8% (0.05 eV) for r²SCAN+rVV10, 10% for rev-vdW-DF2, 12% for ωB97M-V, 15% for RPBE-D3 and 17% for HSE06-D3. In 70 random cases, two searches that were at least as thorough as this one differed by over 0.05 eV in five (by up to 1.2 eV, or about 50%), and in a sixth only one of them found a minimum with the molecule whole. So a lower structure is missed in a few per cent or more. In 25 cases, 1.3 to 2 times the area moved the energy by 0.02 eV on average (1%), and 0.19 at most. In 27 cases on nine crystalline faces, a slab half as thick again moved it by 0.01 eV on average (1%) and 0.08 at most, but on rutile TiO₂(110) the thickness moved it by up to 0.3 eV (12%).", "adsorption_energy_eV": {"r²SCAN+rVV10": -0.76, "rev-vdW-DF2": -0.68, "RPBE-D3": -0.69, "HSE06-D3": -0.8, "ωB97M-V": -0.8}, "agreement": "The 5 functionals agree on the sign. They span 0.12 eV, or 16% of r²SCAN+rVV10's value.", "log10_of_the_desorption_rate_per_s": {"about": "Only an estimate, which takes the binding energy for the barrier. Its prefactor of 1e16 per second is assumed, and could be off by two or three powers of ten. Each 0.1 eV of error in the energy is about another, and r²SCAN+rVV10 mostly binds too strongly, so the true rate is probably higher, and may lie outside the range. A reaction may come first.", "150 °C": {"r²SCAN+rVV10": 7, "range_over_the_functionals": [6, 8]}, "300 °C": {"r²SCAN+rVV10": 9, "range_over_the_functionals": [9, 10]}}, "in_r²SCAN+rVV10": {"geometry": {"about": "A bond here is a distance within 0.4 Å of the sum of two covalent radii, or 0.3 Å with H.", "binding": "No atom of it is within bonding distance of the surface, and it has no ordinary hydrogen bond.", "pair_that_comes_nearest_to_a_bond_ang": {"adsorbate C to surface H": 2.09}, "height_of_its_lowest_C_over_the_outermost_O_ang": 1.3, "its_most_changed_bonds_free_and_adsorbed_ang": {"In–C": [[2.619, 2.636], [2.603, 2.618], [2.597, 2.609], [2.597, 2.608]]}, "largest_move_in_the_slab_but_for_H_ang": {"O": 0.34}, "shortest_distance_to_its_periodic_images_ang": 6.07}, "parts_of_the_energy_eV": {"straining_the_slab": 0.14, "straining_the_adsorbate": 0.01, "between_its_periodic_images_without_the_slab": 0.0, "joining_the_two_in_those_shapes": -0.91}, "rVV10's_term_within_the_whole_eV": -0.36, "bader_charges_e": {"net_on_the_adsorbate's_atoms": 0.06}, "dipole_of_the_free_adsorbate_debye": 0.57, "shift_of_the_vacuum_level_on_adsorption_eV": -0.44, "structure": {"about": "In Å, from the slab's nearest atom, with z along the outward normal.", "cell_ang": [[12.857, 0.0, 0.0], [-2.052, 12.692, 0.0], [0.0, 0.0, 29.0]], "adsorbate": ["In 0.69 -2.45 3.61", "C 0.85 -2.35 1.01", "C -0.41 -1.77 1.31", "C -1.75 -2.30 0.90", "C -2.93 -1.66 1.63", "C -0.15 -0.55 2.01", "C 1.26 -0.39 2.11", "C 1.88 -1.50 1.49", "H 1.00 -3.27 0.47", "H -1.77 -3.38 1.03", "H -1.88 -2.14 -0.18", "H -2.98 -0.58 1.43", "H -2.84 -1.80 2.71", "H -3.87 -2.09 1.30", "H -0.89 0.13 2.38", "H 1.77 0.45 2.58", "H 2.94 -1.68 1.39"], "nearest_atoms_of_the_slab": ["H 0.00 0.00 0.00", "H 2.90 0.18 -0.08", "O -5.69 -2.68 -0.45", "O 3.89 -2.94 -0.68", "O -0.38 -4.08 -1.75", "O -1.59 -0.77 -2.55", "H 4.79 -2.74 -0.41", "H -5.48 -3.62 -0.41", "O -1.97 -5.81 -0.41", "O -4.08 -0.93 -1.74", "O 3.68 0.70 -0.30", "O 0.12 0.47 -0.84", "O -2.97 -4.24 -2.20", "O 0.77 -1.71 -2.28", "O 2.14 -3.89 -2.43", "Si 0.67 -3.28 -2.69", "Si -0.06 -0.33 -2.25", "Si -1.64 -5.09 -1.84", "Si -3.06 -0.14 -2.72", "Si -5.36 -1.92 -1.85", "H -1.65 -6.71 -0.29", "Si 3.69 -3.52 -2.18"]}}, "orbital_levels_from_the_vacuum_eV": {"about": "A thin slab's edges differ from a thick crystal's, and may be those of either face. An empty level within 1.2 eV of the vacuum is left out.", "r²SCAN+rVV10": {"clean_slab_over_the_whole_zone": {"highest_filled": -8.31, "lowest_empty": -1.59}, "free_adsorbate": {"highest_filled": -5.53}, "with_the_adsorbate_on_the_mesh": {"highest_filled": -5.86, "lowest_empty": -1.27, "shares_of_those_on_the_adsorbate": [0.96, 0.91]}}, "HSE06": {"clean_slab_over_the_whole_zone": {"highest_filled": -9.17, "lowest_empty": -1.4}, "free_adsorbate": {"highest_filled": -5.92}, "with_the_adsorbate_on_the_mesh": {"highest_filled": -6.22, "shares_of_those_on_the_adsorbate": [0.96]}}}, "runs_below": "They are those on the slab with its adsorbate, and any that ran out of memory. The references' had like inputs, and are left out with their warnings. The first steps were stopped after six on purpose, which the DFT code can call a failure.", "run_times": ["relaxations with a learned potential, and not DFT (129 atoms): 47 s on one shared H100.", "search for poses with the learned potential PET-MAD-S 1.6.0 and D3, 2 runs (129 atoms): 1,687 to 1,786 s each on 16 vCPUs (AMD EPYC).", "r²SCAN+rVV10 first steps from several poses in the DFT code, 4 runs (129 atoms): 184 to 856 s each on 8 vCPUs (AMD EPYC, Intel Xeon).", "r²SCAN+rVV10 relaxation, 6 runs (129 atoms): 43 to 274 s each on 8 vCPUs (AMD EPYC).", "r²SCAN+rVV10 single point, 2 runs (129 atoms): 145 to 236 s each on 8 vCPUs (AMD EPYC).", "rev-vdW-DF2 and RPBE single points (129 atoms): 60 s on 8 vCPUs (AMD EPYC).", "HSE06 single point (129 atoms): 12 s on one H200.", "ωB97M-V single point (129 atoms): 20 s on one H200."]}